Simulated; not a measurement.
{"step": "Rh(acac)(CO)* → Rh(CO)* + acac*", "abbreviations": {"acac": "acetylacetonate, C5H7O2"}, "face": "MnP-type RhSi(011)", "about": "Part of a network of reactions for the thermal atomic layer deposition of RhSi on itself. The slab was cut from the crystal at rev-vdW-DF2's lattice (a = 5.570, b = 3.107, c = 6.393 Å), and is 7.0 Å thick, with its lowest 50% of atoms held and Si outermost. In rev-vdW-DF2 it had the lowest surface energy of 38 endings of 9 low-index faces that aren't polar, each in its smallest cell, at chemical potentials midway between those of the film's equilibria with its two neighbouring solids. In rev-vdW-DF2's tests of this slab with Cl, CO and an adatom, a finer k-mesh than the energies' moved an energy of adsorption by up to 0.02 eV (1.2%), and more held layers by 0.05 eV (3.8%), where the percentages are of those energies' mean size. The film is taken to be this form of the crystal, though it may grow in another, or be amorphous.", "method": "Plane-wave PAW DFT in our DFT code. rev-vdW-DF2 made the structures and vibrations, from starts that learned potentials proposed, and r²SCAN+rVV10, optB88-vdW and RPBE are single points on those structures. optB88-vdW is close kin to rev-vdW-DF2, so their agreement shows little, and RPBE has no dispersion, so it binds large fragments too weakly. A star marks what is adsorbed. Each fragment is alone in its cell on a clean face, where a film that grows is crowded and rough. Energies are electronic, with no zero-point energy unless they say so. The slab is Rh48Si48, with its lowest 48 atoms held, in a cell of 1.58 nm² by 25 Å, with a dipole correction. Its k-mesh is 2×2 shifted for structures and 2×2 shifted for energies, which are extrapolated from a Gaussian smearing of 0.2 eV. Each energy had a search for lower electronic states. rev-vdW-DF2's also tested for a magnet, and the other methods have spin only where it found one. Wavenumbers are with the slab held still, so by the reduced mass the stretch of a bond to one of its atoms is too low, by up to about half where that atom is much the lighter. Reactants and products are each at their lowest found, and apart, from runs that aren't among those timed here. Atoms count as bonded within 1.22 times the sum of their covalent radii plus 0.1 Å, and hollows of different stacking aren't told apart.", "search": "The learned potential PET-MAD began 32 scans, and refined the lowest, which it also tried at 24 other places. Another learned potential climbed from 32 copies of the lowest tops. A second search began from a low pose of Rh(acac)(CO)* that DFT had relaxed. DFT tried 3 of the lowest paths, and a lower one may exist. Moves between sites and conformers are taken to be faster than the step. One calculator jumped between all these structures, which is the likely cause of any warning on its trajectory's energy.", "known_errors": ["Against 15 barriers of small molecules on Ru, Rh, Ir and NiAl, derived from measurements (three are those of functionals that match molecular beams, one of them RPBE), the mean absolute error was 0.41 eV (46% of the mean size) in rev-vdW-DF2, 0.50 (55%) in r²SCAN+rVV10, 0.35 (39%) in optB88-vdW and 0.16 (18%) in RPBE. On average rev-vdW-DF2 put the 7 from the gas 0.56 eV (77%) too low, the 5 splittings on the surface 0.29 eV (31%) too low and the 3 recombinations 0.28 eV (22%) too high. In rev-vdW-DF2, 29 differences between them of over 0.2 eV (0.87 on average) were 58% off, and 86% had the right sign. So rev-vdW-DF2 missed our pass mark (0.2 eV and 25%, with differences under 50% off and 85% right in sign). RPBE met it. Trends between faces are barely tested. No measured case had a halogen, a precursor or a large ligand, or was on Mo or a silicide.", "In all 26 whole reactions that were checked against tabulated enthalpies (of metal halides, carbonyls and RuO₄), all four methods put the way from the gaseous precursor to the film too far uphill, by a mean 1.6 to 1.9 eV a molecule (47% to 57% of the mean size). Their spread doesn't show this error, and how it's shared among the steps is unknown.", "A random 162 steps were searched again on PET-MAD alone, about three times as hard and from another seed. In rev-vdW-DF2 its top was over 0.1 eV lower (about 14% of a typical barrier) in 24, and that much higher in 11. Only 10 of the lower ones were converged saddles that lead to the products, and those were at most 0.5 eV lower.", "As a test of the program alone, VASP made r²SCAN+rVV10 single points on the same structures for 1099 steps of smaller fragments without spin. Its barriers differed from our DFT code's by a mean 0.004 eV (0.6% of their mean size), and by at most 0.03."], "outcome": "The top is a saddle that was converged on DFT's forces, with a negative curvature along its mode. DFT relaxations from its two sides gave the structures before and after it. Those could stop at 0.05 eV/Å, so either may be a shelf and no true minimum.", "top_above_the_reactants_eV": {"r²SCAN+rVV10": 1.48, "optB88-vdW": 1.25, "RPBE": 0.86}, "reaction_energy_eV": {"rev-vdW-DF2": 0.24, "r²SCAN+rVV10": 0.31, "optB88-vdW": 0.31, "RPBE": 0.41, "range": "0.17 eV, 54% of their mean size (0.07 eV without RPBE)", "signs": "agree"}, "rates": {"about": "By transition-state theory, at kT/h over the highest in free energy of the top and the two sides, with no tunnelling, diffusion or count of equivalent paths. Where two fragments meet, a constant is per site, and is to be multiplied by both coverages. The adsorbate's atoms vibrate harmonically on a rigid slab, with imaginary modes and those under 50 cm⁻¹ raised to that, which understates the entropy of what is loosely bound.", "°C": [200, 300, 400], "forward": {"rev-vdW-DF2_zero_point_change_to_the_top_eV": -0.02, "rev-vdW-DF2_prefactor_over_the_top_at_300_°C_per_s": "2.0e+13", "log10_rate_constant_per_s": {"rev-vdW-DF2": [-1.0, 1.5, 3.3], "r²SCAN+rVV10": [-2.3, 0.5, 2.4], "optB88-vdW": [0.1, 2.5, 4.1], "RPBE": [4.3, 5.9, 7.0], "range": [6.6, 5.4, 4.6], "range_without_RPBE": [2.4, 2.0, 1.7]}}, "backward": {"rev-vdW-DF2_zero_point_change_to_the_top_eV": -0.03, "rev-vdW-DF2_prefactor_over_the_top_at_300_°C_per_s": "3.0e+14", "log10_rate_constant_per_s": {"rev-vdW-DF2": [2.8, 4.9, 6.4], "r²SCAN+rVV10": [2.2, 4.4, 6.0], "optB88-vdW": [4.6, 6.4, 7.7], "RPBE": [9.8, 10.7, 11.3], "range": [7.6, 6.3, 5.3], "range_without_RPBE": [2.4, 2.0, 1.7]}}}, "in_rev-vdW-DF2": {"apart": {"Rh(acac)(CO)*": "Rh to 4 Rh and 2 Si; O to 1 Si (×2)", "Rh(CO)*": "Rh to 4 Rh and 2 Si", "acac*": "O to 1 Si (×2); C to 1 Rh (×2)"}, "along_the_path": {"before": {"eV_against_the_top_on_the_structures_mesh": -0.65, "parting_Rh1–O15_Å": 2.15, "bonded": "Rh to 2 Rh and 2 Si; O to 1 Si"}, "top": {"eV_against_the_top_on_the_structures_mesh": 0.0, "parting_Rh1–O15_Å": 3.41, "bonded": "Rh to 2 Rh and 2 Si; O to 1 Si"}, "after": {"eV_against_the_top_on_the_structures_mesh": -0.24, "parting_Rh1–O15_Å": 4.01, "bonded": "Rh to 2 Rh and 2 Si; O to 1 Si (×2)"}}, "at_the_top": {"bonds_to_the_slab_Å": {"Rh1–Si(s)": [2.32, 2.43], "Rh1–Rh(s)": [2.76, 2.81], "O7–Si(s)": [1.72]}, "own_bonds_Å": {"C2–C6": 1.49, "C6–O7": 1.33, "C6–C8": 1.37, "C8–C10": 1.44, "C10–C11": 1.51, "C10–O15": 1.25, "Rh1–C16": 1.87, "C16–O17": 1.16}, "bader_charge_e": -1.23, "bader_charges_e": {"Rh1": -0.2, "C2": 0.03, "C6": 0.61, "O7": -1.34, "C8": -0.04, "C10": 0.87, "C11": -0.05, "O15": -1.12, "C16": 0.92, "O17": -1.12}, "work_function_eV": {"clean": 4.84, "with_it": 4.32}, "d_band_centre_of_the_bonded_atoms_when_clean_eV": -2.07, "largest_move_of_a_slab_atom_Å": 0.27, "wavenumbers_cm-1": "33i 27 38 45 58 80 95 122 126 135 153 174 190 228 263 299 326 386 407 434 474 508 549 618 650 784 906 917 977 994 1009 1014 1153 1210 1287 1347 1356 1382 1412 1419 1435 1501 1582 1958 2695 2857 2930 2990 3022 3049 3106", "structure_Å": "Rh1 0.00 0.00 1.64; C2 5.64 -4.40 3.57; H3 6.46 -4.50 2.84; H4 5.97 -3.77 4.41; H5 5.43 -5.42 3.93; C6 4.44 -3.85 2.89; O7 3.97 -4.64 1.93; C8 3.87 -2.65 3.23; H9 4.31 -2.10 4.06; C10 2.66 -2.14 2.63; C11 2.02 -0.91 3.22; H12 0.91 -1.07 3.22; H13 2.33 -0.68 4.25; H14 2.29 -0.05 2.58; O15 2.13 -2.66 1.62; C16 -1.42 0.77 2.57; O17 -2.34 1.33 3.01; Rh(s) -0.78 0.87 -0.87; Rh(s) 1.21 -1.12 -0.63; Si(s) 1.44 1.21 0.10; Si(s) -1.08 -1.40 0.15; Si(s) 3.60 -4.36 0.27"}}, "run_times": ["a search for a fragment's poses with the learned potential PET-MAD (113 atoms): 1,084 s on 16 vCPUs (AMD EPYC).", "a search for a step's saddles with the learned potential PET-MAD, 2 runs (113 atoms): 1,542 to 2,584 s each on 16 vCPUs (AMD EPYC, AMD EPYC 9755).", "rev-vdW-DF2 search for a saddle and its ends in our DFT code, with the learned potential PET-MAD choosing the steps, 3 runs (113 atoms): 943 to 8,329 s each on 16 vCPUs (AMD EPYC, AMD EPYC 9755, Intel Xeon).", "rev-vdW-DF2 relaxation of a slab in our DFT code (96 atoms): 34 s on 16 vCPUs (AMD EPYC).", "rev-vdW-DF2 single point on a slab in our DFT code, with a search for lower electronic states, 3 runs (96 to 113 atoms): 30 to 276 s each on 16 vCPUs (AMD EPYC).", "r²SCAN+rVV10 single point on a slab in our DFT code, with a search for lower electronic states, 2 runs (96 to 113 atoms): 138 to 155 s each on 16 vCPUs (AMD EPYC).", "optB88-vdW single point on a slab in our DFT code, with a search for lower electronic states, 2 runs (96 to 113 atoms): 26 to 68 s each on 16 vCPUs (AMD EPYC, Intel Xeon).", "RPBE single point on a slab in our DFT code, with a search for lower electronic states, 2 runs (96 to 113 atoms): 19 to 38 s each on 16 vCPUs (AMD EPYC).", "searches for saddles and their ends with a learned potential, and not DFT (113 atoms): 38 s on one shared H100.", "rev-vdW-DF2 force constants of an adsorbate by finite differences in our DFT code, 3 runs (113 atoms): 895 to 1,360 s each on 16 vCPUs (AMD EPYC, Intel Xeon)."]}